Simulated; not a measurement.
{"formula": "LiMnAlH6", "space_group": "P2_1/c", "property": "Bader charges", "method": {"name": "r²SCAN, with Bader's analysis of the density", "program": "our DFT code", "known_error": "In our tests on over 100 crystals, our DFT code's and VASP's mean charges of an element differed by 0.01 e in the median, and by about 0.3 e at most, in perchlorates, where our DFT code's match a calculation with all the electrons."}, "notes": ["A Bader charge is not an oxidation state: in a salt it's usually smaller, and in an alloy it also counts how the atoms share the space.", "Our own script averages the atoms' charges, and gives any maximum of the density on a bond between two like atoms of a non-metal or metalloid to those atoms.", "The remaining notes are on the crystal's structure and ground state.", "r²SCAN can choose the wrong magnetic order, or give one to a crystal that really has none."], "caution": "The crystal's structure or ground state is in some doubt; see the notes after the results.", "structure": {"cell": {"a": 4.363, "b": 7.385, "c": 8.888, "beta": 91.27}, "sites": [["Li", "4e", 0.2421, 0.2264, 0.0042], ["Mn", "4e", 0.2269, 0.5904, 0.7498], ["Al", "4e", 0.2662, 0.5737, 0.2425], ["H", "4e", 0.0399, 0.0718, 0.6242], ["H", "4e", 0.0462, 0.0434, 0.1338], ["H", "4e", 0.112, 0.7399, 0.6278], ["H", "4e", 0.3914, 0.7377, 0.8612], ["H", "4e", 0.3923, 0.062, 0.361], ["H", "4e", 0.4974, 0.0564, 0.8694]], "relaxed_in": "r²SCAN", "starting_structure": "a calculated one from the Alexandria database"}, "values": {"mean_charges_e": {"Li": 0.91, "Mn": 0.65, "Al": 2.35, "H": -0.65}, "mean_basin_volumes_Å3": {"Li": 3.8, "Mn": 11.4, "Al": 4.5, "H": 8.6}}, "ground_state": {"method": "r²SCAN", "program": "our DFT code", "energy_above_hull_meV_per_atom": 31, "magnetic_order": "antiferromagnetic", "kind_of_order_is_decided_in_this_method": false}, "notes_on_the_results": {"notes": ["The remaining notes are on the crystal's structure and ground state.", "The crystal's relaxation began in space group P-31c with 18 atoms in the primitive cell, and didn't keep that symmetry.", "Without a U, the gap in r²SCAN of a compound with moments on an open d shell can be several times too narrow."]}, "run_times": {"this_property": ["Our DFT code, r²SCAN single point with Bader charges (72 atoms, 75 k-points, spin-polarised): 2.8 min on 16 vCPUs (Intel Xeon)."]}}